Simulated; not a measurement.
{"step": "a step that breaks C14–H286, O166–Al249 and O256–H287 and forms C14–H287, O173–H286 and Al249–O256, which the search gave in place of C–H + H on an anion → bare C + H₂, in a cell of charge +1", "site": "a dangling bond on C, backed by three Si", "place": "1.0 Å into the 4H-SiC from interface 2, the C face, (000-1), of 4H-SiC under Al₂O₃", "stack": "Al₂O₃ on 4H-SiC(0001)", "model": "The clean cell has 285 atoms and is 11.1 × 11.1 Å in the plane. It repeats 12 Å of 4H-SiC and 12 Å of amorphous Al₂O₃, with no vacuum. The cell is a periodic stack of 12 Å of 4H-SiC(0001), at its own r²SCAN lattice in the plane, and 12 Å of amorphous Al₂O₃, of about 3.1 g/cm³. The channel's two faces have 13 Si–O, 7 C–Al, 6 C–O, 2 C–H and 2 Si–H bonds. The film has just enough oxygen to close every shell. The learned potentials NEP89 and PET-MAD melted the film and cooled it over about 90 ps, with restraints that kept the faces' chosen bonds, the layers and a small dipole, and kept it from crystallising. It was chosen from several such quenches for a clean gap and a weak field in the channel, in r²SCAN. r²SCAN made and undid 12 defects in it, to let it settle, and relaxed its atoms and its period. A real interface has many local structures, and this is only one model. The disorder of so small a cell leaves a built-in field of about 0.9 V/nm in the film, in HSE06, which shifts its levels with depth.", "method": "Plane-wave PAW DFT in our DFT code, with waves that fade out about a cutoff of 510 eV and end at 561, the one k-point (¼, ¼, ¼) and 0.01 eV of Gaussian smearing. A model of springs sketched routes for this step, with its possible partners and the sides from which they meet. PET-MAD and another learned potential followed those, and proposed 4 routes. The meta-GGA r²SCAN took a single point at each one's top, and relaxed the ends of each, with all atoms free in a fixed lattice. It ran a climbing-image nudged elastic band of five inner images on 2 of them, and the one with about the lowest top is given, with a preference for the named bonds and for low ends. The screened hybrid HSE06 then relaxed that route's ends and band again. The values in the double range-separated hybrid HISS are single points on HSE06's structures. A charge's periodic images are removed by this study's own solution of Komsa and Pasquarello's model for layered dielectrics. A band edge is the bulk's in the same functional, lined up by the potential in its layer. Every functional's start, top and end were solved with a search for lower electronic states. This is one step at one site of one model, and another mechanism can be lower. The energies have no vibrations, tunnelling or temperature.", "known_errors": "Against 10 measured activation energies of H₂'s reaction with dangling bonds and of the H's loss, with zero-point terms, HSE06 was 0.35 eV off on average (16% of their size). That missed our marks, but beat predicting no change between like cases. The others' mean misses were: HISS 0.36 eV (17%), r²SCAN 0.39 eV (18%). At the Si and Ge of a channel, its barriers counted from H₂ in the gas were on average 0.33 eV too low (21%), and its energies to free an H atom 0.48 eV too high (18%). Some of the measured barriers count from H₂ dissolved in the oxide, which could move that first error by 0.1 eV (6%) either way. Those are all in Si, SiGe, SiC or SiO₂, and no other material's, passivant's or step's energy was checked. This stack's HSE06 barrier for holes from 4H-SiC into amorphous Al₂O₃, at its (0001) face, is 0.25 eV (14%) under one laboratory's measurement. This stack's HSE06 barrier for electrons from 4H-SiC into amorphous Al₂O₃, at its (0001) face, is 0.89 eV (57%) under one laboratory's measurement. In 162 cases drawn at random, a wider search from another seed found a top over 0.1 eV lower in r²SCAN for 11, by up to 1.05 eV (65% of its barrier). In 124 cases, VASP's r²SCAN barrier on the same structures differed by 0.01 eV on average (0.9%). A site alone was relaxed once from the clean stack's structure, with no search for lower forms. ", "notes": ["The path was begun for the named step, so a more direct one between these ends can be much lower.", "In HSE06 and r²SCAN the step between the relaxed ends differs from its name, as O173–H286 also forms and H286–H287 is parted at both ends."], "conventions": "The reaction energy is the end's less the start's. Each is this route's own local minimum, with the reactants or the products side by side, and their lowest form can lie well under it. Atoms keep their numbers in the clean stack, but for added ones and the site's own H, which follow those, and z runs across the layers. Each near atom is given in one periodic image, so a bond may cross the cell's edge. An IAO charge is an atom's charge in our DFT code's intrinsic atomic orbitals. This thin cell's gap is wider than the bulk's, so it can hold a carrier on atoms that it would leave in a thick layer.", "bonds_in_HSE06": {"broken": ["C14–H286", "O166–Al249", "O256–H287"], "formed": ["C14–H287", "O173–H286", "Al249–O256"]}, "barrier_eV": {"HSE06": 1.77, "HISS": 2.0, "r²SCAN": 1.61}, "reverse_barrier_eV": {"HSE06": 1.25, "HISS": 1.48, "r²SCAN": 1.13}, "reaction_energy_eV": {"HSE06": 0.51, "HISS": 0.52, "r²SCAN": 0.49}, "eV over the neutral dangling bond alone, H₂ in the gas and a hole at the valence edge of 4H-SiC": {"start": {"HSE06": -2.99, "HISS": -3.36, "r²SCAN": -2.3}, "top": {"HSE06": -1.22, "HISS": -1.37, "r²SCAN": -0.69}, "end": {"HSE06": -2.48, "HISS": -2.84, "r²SCAN": -1.81}}, "agreement_of_the_functionals": {"spread_of_the_barrier": "0.39 eV, or 22% of HSE06's barrier", "all_give_the_reaction_energy_one_sign": true}, "paths": {"HSE06": {"distance_along_it_angstrom": [0.0, 0.45, 1.6, 2.41, 3.4, 4.33, 5.29], "uncorrected_energy_eV": [0.0, 0.07, 1.76, 1.33, 1.46, 1.08, 0.51], "lengths_angstrom": {"C14–H286": [1.09, 1.09, 1.1, 1.1, 1.12, 1.73, 2.52], "C14–H287": [2.56, 2.4, 1.38, 1.11, 1.1, 1.1, 1.09], "O166–Al249": [1.91, 1.95, 2.55, 2.91, 2.84, 2.74, 2.6], "O168–H287": [1.99, 2.02, 2.34, 2.19, 2.39, 2.62, 2.75], "O173–H286": [2.91, 2.94, 3.11, 2.88, 2.09, 1.04, 0.98], "Al249–O256": [2.8, 2.55, 1.95, 1.88, 1.88, 1.87, 1.88], "O256–H287": [0.97, 0.97, 1.45, 2.1, 2.37, 2.33, 2.37], "H286–H287": [1.79, 1.7, 1.38, 1.51, 1.45, 1.62, 2.02]}}, "r²SCAN": {"distance_along_it_angstrom": [0.0, 0.77, 1.55, 2.36, 3.3, 4.22, 5.22], "uncorrected_energy_eV": [0.0, 0.27, 1.61, 1.19, 1.32, 1.21, 0.48], "lengths_angstrom": {"C14–H286": [1.09, 1.09, 1.1, 1.1, 1.11, 1.64, 2.52], "C14–H287": [2.53, 2.18, 1.39, 1.11, 1.1, 1.1, 1.09], "O166–Al249": [1.91, 2.15, 2.52, 2.91, 2.83, 2.64, 2.54], "O168–H287": [1.99, 2.12, 2.34, 2.19, 2.37, 2.61, 2.76], "O173–H286": [2.91, 3.0, 3.1, 2.88, 2.14, 1.11, 0.98], "Al249–O256": [2.74, 2.18, 1.95, 1.87, 1.87, 1.88, 1.88], "O256–H287": [0.97, 0.98, 1.45, 2.1, 2.37, 2.33, 2.36], "H286–H287": [1.78, 1.59, 1.39, 1.5, 1.45, 1.59, 2.01]}}}, "hydrogen's_vibrations_in_r²SCAN": {"moving_atoms_with_all_others_held": ["H286", "H287"], "harmonic_modes_per_cm": {"start": [804, 855, 900, 1003, 3006, 3532], "top": ["1199i", 552, 945, 1223, 1348, 2883], "end": [854, 885, 1041, 1218, 2980, 3217]}, "zero_point_energy_to_add_eV": {"barrier": {"H": -0.195, "D": -0.138}, "reverse_barrier": {"H": -0.201, "D": -0.142}, "reaction_energy": {"H": 0.006, "D": 0.004}}}, "rates": {"about": "Estimates as (kT/h) exp(−barrier/kT), with any zero-point term above, and with no entropy or tunnelling. They are for atoms that already lie as at that end, so the supply of a reactant isn't in them. A barrier under 0.15 eV has none, nor has a path with no top between its ends, or an end that is held or that lies over a dip. The isotope ratio is from the harmonic partition functions of the modes above. An error of 0.1 eV is a factor of 18 at 125 °C, and of 6 at 400 °C.", "forward at 125 °C": {"log10_per_second": {"HSE06": -7.0, "HISS": -9.9, "r²SCAN": -5.0}, "spread_in_decades": 4.9, "rate_over_that_with_D_for_every_moving_H": 5.4}, "forward at 400 °C": {"log10_per_second": {"HSE06": 1.4, "HISS": -0.4, "r²SCAN": 2.6}, "spread_in_decades": 3.0, "rate_over_that_with_D_for_every_moving_H": 2.8}, "reverse at 125 °C": {"log10_per_second": {"HSE06": -0.4, "HISS": -3.3, "r²SCAN": 1.2}, "spread_in_decades": 4.5, "rate_over_that_with_D_for_every_moving_H": 5.4}, "reverse at 400 °C": {"log10_per_second": {"HSE06": 5.3, "HISS": 3.6, "r²SCAN": 6.2}, "spread_in_decades": 2.6, "rate_over_that_with_D_for_every_moving_H": 2.7}}, "electrons_in_HSE06": {"gap of 4H-SiC, eV": 3.13, "start": {"iao_charges": {"H286": 0.16, "H287": 0.38, "C14": -0.97, "O168": -0.63}}, "top": {"iao_charges": {"H286": 0.23, "H287": 0.31, "C14": -0.97, "O168": -0.62}}, "end": {"iao_charges": {"H286": 0.38, "H287": 0.17, "C14": -0.98, "O168": -0.62}}}, "ends_in_HSE06": {"start": [{"atom": "H286", "bonds_angstrom": {"C14": 1.09}}, {"atom": "H287", "bonds_angstrom": {"O256": 0.966}}, {"atom": "C14", "bonds_angstrom": {"H286": 1.09, "Si28": 1.87, "Si29": 1.872, "Si26": 1.878}, "bond_angles_degrees": [103.4, 106.9, 109.9, 110.7, 112.3, 113.4]}, {"atom": "O168", "bonds_angstrom": {"C3": 1.468, "Al261": 1.91, "Al176": 1.929}, "bond_angles_degrees": [91.5, 119.7, 148.7]}], "end": [{"atom": "H286", "bonds_angstrom": {"O173": 0.979}}, {"atom": "H287", "bonds_angstrom": {"C14": 1.091}}, {"atom": "C14", "bonds_angstrom": {"H287": 1.091, "Si29": 1.872, "Si28": 1.873, "Si26": 1.874}, "bond_angles_degrees": [106.5, 106.7, 109.3, 109.7, 109.9, 114.5]}, {"atom": "O168", "bonds_angstrom": {"C3": 1.46, "Al261": 1.873, "Al176": 1.901}, "bond_angles_degrees": [92.1, 119.1, 147.8]}]}, "near_atoms_in_HSE06_angstrom": {"start": {"H287": [0.6, 0.16, -0.78], "C14": [-0.75, -0.29, 1.34], "H286": [-0.8, -0.26, 0.26], "O256": [0.62, 0.11, -1.75], "O168": [1.87, -1.24, -0.15], "Al249": [0.66, 2.68, -0.63], "Si29": [-0.31, 1.43, 1.93], "Al261": [0.43, -2.39, -0.66], "Si28": [0.5, -1.54, 1.96], "O266": [-1.17, -1.89, -1.37], "C4": [1.32, 1.97, 1.16], "Al193": [-1.07, -0.32, -2.49], "C3": [2.18, -1.03, 1.27], "O173": [-1.15, 2.6, -0.18], "O190": [-2.11, 0.83, -1.63], "Al176": [2.3, -0.87, -2.0], "Si26": [-2.48, -0.83, 1.84], "Si19": [2.59, 0.75, 1.79], "C15": [-1.56, 2.64, 1.22], "C13": [0.12, -3.21, 1.12], "O225": [1.44, -2.47, -2.15], "Al246": [-3.53, 0.24, -0.77], "Al224": [-1.91, 2.63, -1.92], "C11": [-3.72, 0.38, 1.16], "O236": [4.15, -1.11, -1.76], "Si18": [3.53, -2.22, 1.91], "O166": [0.62, 4.54, -0.23], "O167": [3.32, -3.73, -0.17]}, "top, those over 0.1 Å from the start": {"H287": [0.0, 0.0, 0.0], "C14": [-0.66, -0.27, 1.18], "H286": [-1.26, -0.48, 0.28], "O256": [0.46, 0.31, -1.34], "O168": [1.93, -1.32, -0.13], "Al249": [0.64, 2.16, -0.79], "Al193": [-1.04, -0.24, -2.4], "Al176": [2.22, -0.76, -1.89], "O225": [1.35, -2.35, -2.17], "O166": [0.62, 4.65, -0.22]}, "end, those over 0.1 Å from the start": {"H287": [-0.65, -0.26, 0.28], "H286": [-1.57, 1.46, -0.26], "O256": [0.61, 0.36, -1.63], "Al249": [0.72, 2.06, -0.85], "Al193": [-0.98, -0.24, -2.45], "O173": [-1.25, 2.36, -0.08], "Al176": [2.19, -0.72, -1.93], "C15": [-1.56, 2.63, 1.35], "O225": [1.35, -2.34, -2.15], "Al224": [-2.0, 2.66, -2.11], "O166": [0.44, 4.56, -0.17]}}, "other_routes_in_r²SCAN": ["Its top lies 0.00 eV over the given one's, and in it O173–H286 also forms and H286–H287 doesn't change as named."], "run_times": ["r²SCAN relaxation in our DFT code (285 atoms): 49 s on 16 vCPUs (AMD EPYC).", "r²SCAN single point with a search for lower states in our DFT code, 5 runs (284 to 286 atoms): 80 to 199 s each on 16 vCPUs (AMD EPYC, Intel Xeon).", "sketches of the reaction's routes from a model of springs: 3 s on 2 vCPUs (AMD EPYC).", "searches for saddles and their ends with a learned potential, and not DFT (286 atoms): 60 s on one shared H100.", "search of the reaction's routes with the learned potential PET-MAD (286 atoms): 1,049 s on 16 vCPUs (Intel Xeon).", "r²SCAN single point in our DFT code, 4 runs (286 atoms): 26 to 48 s each on 16 vCPUs (AMD EPYC, Intel Xeon).", "r²SCAN relaxation of a reaction's end in our DFT code, 9 runs (284 to 286 atoms): 48 to 242 s each on 16 vCPUs (AMD EPYC, Intel Xeon).", "r²SCAN elastic band in our DFT code, 2 runs (286 atoms): 1,630 to 1,654 s each on 16 vCPUs (Intel Xeon).", "HSE06 relaxation in our DFT code (285 atoms): 221 s on 16 vCPUs (AMD EPYC).", "HSE06 single point with a search for lower states in our DFT code, 2 runs (284 to 285 atoms): 26 to 33 s each on one H200.", "HSE06 relaxation of a reaction's end in our DFT code, 2 runs (286 atoms): 13 to 15 s each on one H100.", "HSE06 elastic band in our DFT code (286 atoms): 85 s on one H100.", "HSE06 single point with a search for lower states in our DFT code, 3 runs (286 atoms): 604 to 1,291 s each on 32 vCPUs (AMD EPYC 9755, Intel Xeon).", "HSE06 relaxation of a reaction's end in our DFT code (284 atoms): 18 s on one H200.", "HISS single point with a search for lower states in our DFT code, 3 runs (286 atoms): 1,035 to 1,130 s each on 32 vCPUs (AMD EPYC 9755, Intel Xeon).", "HISS single point with a search for lower states in our DFT code, 2 runs (284 to 285 atoms): 42 to 75 s each on one H200.", "r²SCAN displacements of hydrogen in our DFT code, 3 runs (286 atoms): 208 to 766 s each on 16 vCPUs (AMD EPYC, Intel Xeon)."]}